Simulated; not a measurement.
{"reaction": "Ba(OiPr)2 → BaH(OiPr) + Me2CO", "what": "β-Hydride elimination from OiPr in diisopropoxobarium, in the gas", "ligands": {"OiPr": "isopropoxo"}, "about": "Each species is calculated as one uncharged molecule in vacuum, in its lowest form found, whatever its form in a real solid, liquid or vapour. Molecules are chosen to fill series, and some have never been made.", "series": ["β-Hydride elimination from OiPr in M(OiPr)2, in the gas", "β-Hydride elimination from X in BaX2, in the gas"], "method": {"program": "The DFT code, in Gaussian basis sets, with all electrons and scalar relativity (X2C).", "structures": "Shapes, conformers and spins were searched with the learned potential OrbMol-v2. The lowest few of each spin were then relaxed in PBE0-D3(BJ), which also gave the harmonic vibrations. That used x2c-TZVPPall on C and H, and the energies' basis on other atoms.", "energies": "Single points on those structures, each with a search for lower electronic states, in x2c-TZVPPall (quadruple zeta from K on) with added diffuse functions, and with no counterpoise correction. Open shells are unrestricted, and so is a singlet where that lowers it. Each species has the spin that is lowest in ωB97M-V, which is the main method. ωB97M(2) is a double hybrid.", "CCSD(T)": "On restricted Hartree–Fock orbitals, in x2c-TZVPPall, plus MP2's change on going to x2c-QZVPPall with added diffuse functions. Hf to Hg instead have cc-pwCVTZ-PP and cc-pwCVQZ-PP, with core potentials. The valence is correlated, with any shells just under it, and the rest is frozen. It isn't extrapolated to a complete basis.", "thermal_terms": "An ideal gas at 1 bar, of rigid rotors with PBE0-D3(BJ)'s unscaled harmonic vibrations. The entropy of modes under about 100 cm⁻¹ is damped by Grimme's formula. Only one conformer counts, so entropies and free energies of floppy molecules are rough. All the methods share these terms, and the spin–orbit shift.", "charges_and_bond_orders": "Intrinsic charges and spin populations come from the DFT code's own form of intrinsic atomic orbitals, and bond orders are Wiberg–Mayer indices in similar orbitals.", "spin_orbit_coupling": "Its shift is that of self-consistent two-component PBE0, in a triple-zeta basis with spin–orbit core potentials on heavy atoms. A light degenerate radical has its first-order lowering instead, and a free F, Cl or Br atom has its hydride's shift plus that lowering (an atom's from the DFT code's built-in PBE atom)."}, "check_against_measurements": "This kind of step is unchecked, as the check had no such case. On 16 measured enthalpies of reductive elimination (of H2, CH4, SiH4 or a halogen, mostly from groups 13 and 14), ωB97M-V is off by a mean of 11 kJ/mol (3.7%), and passes the marks that were set beforehand.", "check_of_the_search": "Of 139 random reactions that were searched again, with 2.5 times the effort and other random starts, 0 of 263 species and 2 of 32 saddles came out over 4 kJ/mol lower. The largest fall in a barrier was 41 kJ/mol (13%). The reaction enthalpies moved by a mean of 0.1 kJ/mol (0.04%). That leaves out 1 whose repeat hadn't ended.", "products_less_reactants": {"enthalpy_at_298_K_kJ_per_mol": {"ωB97M-V": 212.5, "PBE0-D3(BJ)": 218.7, "r²SCAN-D4": 217.1, "ωB97M(2)": 219.0, "CCSD(T)": 219.5}, "agreement": "The 5 values agree on its sign. They span 7 kJ/mol, or 3% of ωB97M-V's.", "its_parts_kJ_per_mol": {"ωB97M-V electronic energy": 235.3, "spin–orbit shift": 0.1, "PBE0-D3(BJ) zero-point energy": -25.5, "heating to 298 K": 2.7}, "PBE0-D3(BJ)_entropy_at_298_K_J_per_mol_K": 181, "ωB97M-V_Gibbs_energy_at_1_bar_kJ_per_mol": {"298 K": 159, "500 K": 120, "700 K": 81}, "D3(BJ)_dispersion's_part_of_PBE0's_value_kJ_per_mol": 9.4}, "barrier": {"path": "One step, in the reactant's spin, in which a hydrogen moves from the ligand's β carbon to the centre, through a four-membered ring. No other mechanism was searched, and one may be faster.", "no_result": "In 48 tries the learned potential OrbMol-v2 found no saddle point that joins these reactants and products. That doesn't show that there is none."}, "species": [{"species": "Ba(OiPr)2", "name": "diisopropoxobarium", "formula": "C6H14BaO2", "spin": "singlet", "starts_relaxed": {"by the learned potential": 32, "by DFT, until clearly higher": 3}, "in_PBE0-D3(BJ)": {"bonds_to_the_centre": [{"ligand": "OiPr", "count": 2, "distances_Å": {"Ba–O": 2.253}, "bond_order": 0.33, "relaxed_force_constant_N_per_m": 175, "ligand's_intrinsic_charge_e": -0.97}], "angles_degrees": {"O–Ba–O": [118]}, "centre's_charge_e": {"intrinsic": 1.94, "Bader": 1.58}, "dipole_moment_D": 5.69, "highest_filled_level_eV": -6.2, "orbital_gap_eV": 5.06, "zero_point_energy_kJ_per_mol": 506.6, "entropy_at_298_K_J_per_mol_K": 505, "strongest_harmonic_infrared_bands_[cm⁻¹,km/mol]": [[1018, 228], [1192, 300], [1211, 208], [2916, 218], [3112, 161]], "atoms_Å": "Ba 0.000 0.000 0.000; C -0.612 0.499 4.125; C -0.165 1.635 3.214; C -1.151 2.794 3.272; O -0.006 1.192 1.912; H -1.582 0.117 3.793; H 0.105 -0.323 4.085; H -0.707 0.823 5.165; H 0.802 2.007 3.600; H -0.819 3.604 2.620; H -1.256 3.188 4.287; H -2.135 2.461 2.929; C -0.502 -3.752 1.879; C -1.141 -3.375 0.548; C -2.659 -3.365 0.663; O -0.674 -2.147 0.110; H -0.835 -4.734 2.226; H -0.764 -3.010 2.639; H 0.585 -3.773 1.783; H -0.870 -4.157 -0.184; H -2.970 -2.624 1.406; H -3.050 -4.340 0.967; H -3.108 -3.098 -0.295"}}, {"species": "BaH(OiPr)", "name": "hydrido(isopropoxo)barium", "formula": "C3H8BaO", "spin": "singlet", "starts_relaxed": {"by the learned potential": 32, "by DFT, until clearly higher": 3}, "in_PBE0-D3(BJ)": {"bonds_to_the_centre": [{"ligand": "H", "count": 1, "distances_Å": {"Ba–H": 2.302}, "bond_order": 0.56, "relaxed_force_constant_N_per_m": 67, "ligand's_intrinsic_charge_e": -0.76}, {"ligand": "OiPr", "count": 1, "distances_Å": {"Ba–O": 2.216}, "bond_order": 0.35, "relaxed_force_constant_N_per_m": 196, "ligand's_intrinsic_charge_e": -0.98}], "angles_degrees": {"H–Ba–O": [115]}, "centre's_charge_e": {"intrinsic": 1.74, "Bader": 1.51}, "dipole_moment_D": 6.3, "highest_filled_level_eV": -5.04, "orbital_gap_eV": 3.76, "zero_point_energy_kJ_per_mol": 261.6, "entropy_at_298_K_J_per_mol_K": 390, "strongest_harmonic_infrared_bands_[cm⁻¹,km/mol]": [[270, 159], [278, 111], [1020, 228], [1095, 774], [1202, 232]], "atoms_Å": "Ba 0.000 0.000 0.000; H -0.624 -0.292 -2.197; C -2.460 0.029 3.709; C -2.824 0.058 2.232; C -3.676 1.275 1.903; O -1.679 0.034 1.446; H -1.854 -0.851 3.933; H -1.878 0.919 3.967; H -3.350 0.004 4.344; H -3.431 -0.839 2.021; H -3.934 1.280 0.843; H -4.602 1.287 2.484; H -3.120 2.190 2.126"}}, {"species": "Me2CO", "name": "acetone", "formula": "C3H6O", "smiles": "CC(C)=O", "spin": "singlet"}], "run_times": ["search over shapes, conformers and spins, with the learned potential OrbMol-v2, 3 runs (10 to 23 atoms): 17 to 59 s each on 4 vCPUs (AMD EPYC, Intel Xeon).", "PBE0-D3(BJ) relaxations and vibrations, in the DFT code, 2 runs (13 to 23 atoms): 181 to 614 s each on 8 vCPUs (AMD EPYC).", "single points in four functionals, with PBE0's charges and bond orders, in the DFT code, 2 runs (13 to 23 atoms): 127 to 182 s each on 8 vCPUs (AMD EPYC).", "PBE0-D3(BJ) relaxations and vibrations, in the DFT code (10 atoms): 15 s on 4 vCPUs (AMD EPYC).", "single points in four functionals, with PBE0's charges and bond orders, in the DFT code (10 atoms): 29 s on 4 vCPUs (AMD EPYC).", "PBE0 single points without and with spin–orbit coupling, in the DFT code (23 atoms): 10 s on 8 vCPUs (AMD EPYC).", "CCSD(T) in a triple-zeta basis, and MP2 in a quadruple-zeta one, in the DFT code (23 atoms): 29 s on one H200.", "PBE0 single points without and with spin–orbit coupling, in the DFT code, 2 runs (10 to 13 atoms): 5 to 15 s each on 4 vCPUs (AMD EPYC).", "CCSD(T) in a triple-zeta basis, and MP2 in a quadruple-zeta one, in the DFT code (13 atoms): 102 s on 16 vCPUs (AMD EPYC).", "CCSD(T) in a triple-zeta basis, and MP2 in a quadruple-zeta one, in the DFT code (10 atoms): 11 s on 8 vCPUs (AMD EPYC).", "search for the saddle point, with the learned potential OrbMol-v2 (23 atoms): 1,268 s on 4 vCPUs (AMD EPYC)."]}